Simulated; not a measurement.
{"formula": "Tl3PuSb2S6", "space_group": "P-1", "property": "relaxed structure and formation energy", "method": {"name": "r²SCAN+rVV10", "program": "dft", "known_error": "On compounds of Pa to Cm in our tests, with or without rVV10, it missed over 50 measured formation enthalpies by 0.07 to 0.08 eV per atom and 147 volumes by 2.2% on average."}, "notes": ["A learned potential took the relaxation's first steps, and DFT finished it. No distortion of lower symmetry was looked for, except any that an order of spins or orbitals brings, so the crystal may be unstable against one.", "The values with spin–orbit coupling rest on a further run, with no atom moved and the spins started along c. All the others leave it out. With Pa to Cm we haven't tested the coupling's effect on the formation energy against measurement, and it can differ much between functionals and between programs.", "The hull is built from a list of measured and predicted phases of these elements, in the same method. Most of those were relaxed by a learned potential and then loosely by DFT, which in a few left the potential's cell as it was.", "In our tests the cohesive energies of Th to Cm missed by up to 1 eV per atom.", "Without spin–orbit coupling, which lowers free atoms of Tl, Pb, Bi and Po, the cohesive energy is too high.", "The density takes Pu's mass number as 244.", "A label such as Tl1 counts that element's sites, in the structure's order.", "Our list of phases has no other structure of this formula, so none was compared.", "A partly filled 5f shell has several states in r²SCAN, and a calculation can end in one that is up to 0.1 eV per atom above the lowest, with another gap and another ranking of the magnetic orders. An order of the 5f electrons can distort a crystal far more here than it really does: in our tests it strained a cubic one by 3.5%.", "The moments on plutonium are the spins alone, without the orbital moment, which opposes the spin and is usually as large or larger. The real moments on plutonium, and their order, may be quite different, or they may vanish. With five 5f electrons plutonium's real moment is about 1 μB at most, and with six it is zero, so a larger spin here doesn't mean a larger real moment.", "Plutonium has no stable isotope, so this crystal is radioactive.", "Its two gaps alone don't show whether spin–orbit coupling has inverted the bands.", "With spin–orbit coupling a gap in r²SCAN+rVV10 is usually too narrow, unless the bands are inverted, so it needn't be nearer the real one than the gap without.", "r²SCAN+rVV10 can choose the wrong magnetic order, or give one to a crystal that really has none."], "caution": "Some of these results are doubtful; see the notes after them.", "structure": {"cell": {"a": 7.085, "b": 7.102, "c": 7.691, "alpha": 71.53, "beta": 81.13, "gamma": 60.29}, "sites": [["Tl", "1a", 0, 0, 0], ["Tl", "2i", 0.3373, 0.3102, 0.999], ["Pu", "1g", 0, 0.5, 0.5], ["Sb", "2i", 0.3339, 0.8245, 0.5243], ["S", "2i", 0.0314, 0.7451, 0.7073], ["S", "2i", 0.3166, 0.0832, 0.6961], ["S", "2i", 0.3484, 0.5332, 0.2798]], "relaxed_in": "r²SCAN+rVV10", "before_relaxation": {"source": "a calculated one from the Alexandria database", "space_group": "C2/m", "cell": {"a": 7.074, "b": 12.247, "c": 7.777, "beta": 107.61}, "sites": [["Tl", "2a", 0, 0, 0], ["Tl", "4g", 0, 0.3333, 0], ["Pu", "2d", 0, 0.5, 0.5], ["Sb", "4h", 0, 0.1664, 0.5], ["S", "4i", 0.2322, 0, 0.6996], ["S", "8j", 0.234, 0.333, 0.7006]]}}, "values": {"formation_energy_eV_per_atom": -0.762, "energy_above_hull_meV_per_atom": 23, "cohesive_energy_eV_per_atom": 3.66, "band_gap_eV": 0.69, "gap_is_direct": true, "least_direct_gap_eV": 0.69, "density_g_per_cm3": 6.73, "volume_Å3_per_atom": 26.57, "magnetic_order": "antiferromagnetic", "kind_of_order_is_decided_in_this_method": false, "net_moment_μB_per_formula_unit": 0.0, "formation_energy_with_spin_orbit_eV_per_atom": -0.712, "band_gap_with_spin_orbit_eV": 0.32, "dimensions_of_bonding": 3, "is_polar": false, "nearest_neighbours_Å": {"Sb–S": 2.53, "Pu–S": 2.78, "Tl–S": 3.09}, "neighbours": {"Tl1 and Tl2": "6 S at 3.09 to 3.28 Å [TlS₆ octahedron, angles 74 to 107°]", "Pu": "6 S (2 at 2.78, 2 at 2.81 and 2 at 2.84 Å) [PuS₆ octahedron, angles 85 to 95°]", "Sb": "6 S (3 at 2.53 to 2.60 and 3 at 3.01 to 3.17 Å)", "S1, S2 and S3": "2 Sb (1 at 2.53 to 2.60 and 1 at 3.01 to 3.17 Å), 1 Pu at 2.78 to 2.84 Å and 3 Tl at 3.09 to 3.28 Å"}, "shortest_distances_of_other_pairs_Å": {"Tl–Tl": 3.82}, "lowest_mixture_of_other_formulas": [{"formula": "TlSbS2", "space_group": "P-1", "share_of_atoms": 0.636, "formation_energy_eV_per_atom": -0.419}, {"formula": "Tl4PuS4", "space_group": "C2/m", "share_of_atoms": 0.204, "formation_energy_eV_per_atom": -0.936, "structure_is_from": "Alexandria"}, {"formula": "Pu2S3", "space_group": "Pnma", "share_of_atoms": 0.151, "formation_energy_eV_per_atom": -2.157, "structure_is_by_analogy": true}, {"formula": "Sb", "share_of_atoms": 0.008}], "energy_above_that_mixture_meV_per_atom": 23}, "notes_on_the_results": {"notes": ["The crystal's relaxation began in space group C2/m with 12 atoms in the primitive cell, and didn't keep that symmetry.", "Through its 6 S, each Tl shares edges with 6 Tl, 2 Pu and 4 Sb, and corners with 2 Pu and 4 Sb. Through its 6 S, Pu shares edges with 6 Tl and 6 Sb, and corners with 6 Tl. Through its 6 S, Sb shares edges with 6 Tl, 3 Pu and 3 Sb, and corners with 6 Tl.", "The formation energy is relative to hcp Tl, distorted δ-Pu (not its usual form, antiferromagnetic in r²SCAN+rVV10, unlike the real metal), rhombohedral Sb and orthorhombic S₈.", "The magnetic order is undecided, since the lowest states are too close to rank with confidence.", "The gap depends on the order: in r²SCAN+rVV10 and on the same k-points, another state, with a net moment of 5.0 μB per formula unit, has a gap that is 0.08 eV narrower.", "Its gap is called direct or indirect in the zone of the magnetic cell, which is twice as large as the crystal's primitive cell and folds its bands. r²SCAN puts the filled 5f levels of plutonium too high and the empty ones too low, so the real gap may be much wider than r²SCAN's."]}, "run_times": {"relaxation_and_ground_state": ["The learned potential PET-OMat, first guess at the structure, which DFT may not use (12 atoms): 9 s on 4 vCPUs (Intel Xeon).", "r²SCAN+rVV10 single point, 3 runs (12 atoms, spin-polarised): from 2.1 min (36 k-points, light settings) to 3.2 min (40 k-points, light settings) on 4 vCPUs (Intel Xeon), summing to 7.9 min.", "r²SCAN+rVV10 single point, 8 runs (spin-polarised): from 41 s (24 atoms, 18 k-points, light settings) to 3.7 min (12 atoms, 192 k-points) on 16 vCPUs (Intel Xeon), summing to 12 min.", "r²SCAN+rVV10 relaxation, 6 runs (spin-polarised): from 3.1 min (12 atoms, 180 k-points, 2 steps) to 21 min (24 atoms, 32 k-points, 23 steps) on 16 vCPUs (Intel Xeon), summing to 57 min.", "r²SCAN+rVV10 single point with band energies, 4 runs (24 atoms, spin-polarised): from 2.1 min (24 k-points, bands at 12 k-points) to 7.2 min (90 k-points, bands at 45 k-points) on 16 vCPUs (Intel Xeon), summing to 21 min.", "r²SCAN+rVV10+SOC single point with band energies, 2 runs (24 atoms, 24 k-points): 54 min (bands at 12 k-points) and 2.2 h (with a search for the band edges over many further k-points) on 16 vCPUs (Intel Xeon).", "Together these used 75 vCPU-hours."]}}